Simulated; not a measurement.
{"formula": "Gd6ZnSi2S14", "space_group": "P3", "property": "refractive index and optical absorption", "method": {"name": "r²SCAN by independent particles, moved to HSE06's gap, without excitons, local fields, phonons or spin–orbit coupling", "program": "dft", "known_error": "We have no test on magnets, and in our tests on 54 other crystals with direct gaps over 1.2 eV, it missed the refractive index measured below the gap by 3% on average."}, "notes": ["In a magnet one shift for all transitions is crude, and those within an ion's own shell, which colour many such crystals, are missing. r²SCAN misplaces the f levels of Gd, so the transitions from or to them are unreliable.", "The onsets share the error of HSE06's gap. In our tests on 150 semiconductors to which it gave 1 to 4 eV, HSE06 missed the measured gap by 0.3 eV on average, and was up to about 1 eV too narrow in ionic ones.", "The remaining notes are on the crystal's structure and ground state.", "The gap in r²SCAN is typically 20 to 30% too narrow, by our tests.", "r²SCAN can choose the wrong magnetic order, or give one to a crystal that really has none."], "caution": "The crystal's structure or ground state is in some doubt; see the notes after the results.", "values": {"refractive_index_at_long_wavelengths": 2.55, "electronic_permittivity": 6.51, "refractive_index_at_589_nm": 2.7, "refractive_index_at_589_nm_by_polarisation": {"across c": 2.7, "along c": 2.69}, "birefringence_at_long_wavelengths": 0.009, "birefringence_at_589_nm": 0.013, "abbe_number": 13, "onset_of_direct_absorption_at_1_per_μm_eV": 3.19, "onset_above_band_gap_eV": 0.24, "onset_of_direct_absorption_at_10_per_μm_eV": 3.42, "direct_absorption_at_589_nm_per_μm": 0, "efficiency_of_an_ideal_solar_cell_0.5_μm_thick_by_direct_absorption_percent": 3.0}, "structure": {"cell": {"a": 9.946, "c": 5.683}, "sites": [["Gd", "3d", 0.1273, 0.3563, 0], ["Gd", "3d", 0.3572, 0.2291, 0.4965], ["Zn", "1a", 0, 0, 0.7606], ["Si", "1b", "1/3", "2/3", 0.415], ["Si", "1c", "2/3", "1/3", 0.9073], ["S", "1b", "1/3", "2/3", 0.7832], ["S", "1c", "2/3", "1/3", 0.2763], ["S", "3d", 0.0902, 0.247, 0.5343], ["S", "3d", 0.1082, 0.5855, 0.2679], ["S", "3d", 0.2483, 0.16, 0.0145], ["S", "3d", 0.5229, 0.108, 0.7618]], "relaxed_in": "r²SCAN", "starting_structure": "a guess, made by putting other elements into another crystal's structure, and relaxing or resizing it with learned potentials"}, "ground_state": {"method": "r²SCAN", "program": "dft", "energy_above_hull_meV_per_atom": 0, "magnetic_order": "ferrimagnetic", "kind_of_order_is_decided_in_this_method": false}, "notes_on_the_results": {"notes": ["Every transition is moved up by 0.66 eV, which makes the least direct gap 3.01 eV, as in HSE06. The band gap in HSE06 is 2.94 eV, and without a phonon or the flip of a spin nothing is absorbed between the two.", "The transition across r²SCAN's least direct gap, at M, is forbidden or nearly so: its Kane energy 2|p|²/m is under 0.01 eV. The first transition at that point whose mean Kane energy is 1 eV or more lies 0.56 eV higher.", "Some polarisation reaches 1 per μm at 3.10 eV, and at 3.31 eV all of them do, a spread of 0.20 eV. By axis, it is first reached at 3.12 eV across c and 3.30 eV along c.", "Up to 10 eV, the mean ε₂, smoothed by 0.1 eV, has a peak of 11 at 6.5 eV.", "Sunlight (AM1.5G) offers 2.2 mA/cm² above the band gap of 2.94 eV, of which a film 500 nm thick on a mirror, with no reflection at its front, absorbs 1.3 by direct transitions. With only the radiative loss of a perfect absorber with that gap, a film's efficiency would be 3.0%.", "The remaining notes are on the crystal's structure and ground state.", "The magnetic order is undecided, since the lowest states are too close to rank with confidence. Its opposed Gd moments are equal, as in an antiferromagnet, and it counts as ferrimagnetic only because no symmetry relates their sites."]}, "run_times": {"this_property": ["HSE06 single point with band energies (23 atoms, 18 k-points, bands at 7 k-points, spin-polarised): 2.2 min on 16 vCPUs (AMD EPYC).", "r²SCAN single point with independent-particle optics (23 atoms, 128 k-points, 270 bands, k·p interpolation between the k-points, spin-polarised): 3.5 min on 16 vCPUs (AMD EPYC).", "r²SCAN single point with independent-particle optics (23 atoms, 128 k-points, 1 k-point for the optics, 110 empty bands, spin-polarised): 3.0 min on 16 vCPUs (AMD EPYC).", "Together these used 2.3 vCPU-hours."]}}